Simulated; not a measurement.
{"formula": "La4FeSn8", "space_group": "Pmm2", "property": "magnetic moments under pressure", "method": {"name": "r²SCAN, from cells of slightly less and more volume with the shape and atoms relaxed, at 0 K", "program": "dft", "known_error": "In our tests of r²SCAN on three strongly magnetic metals, the net moment's fall with pressure was within 12% of the measured one in two of them, but three times too small in YFe₂, and in 29 crystals whose d ln m/d ln V was 1 or more, another meta-GGA found no magnetic order in half, and typically differed by a factor of two in the rest."}, "notes": ["The values leave out spin–orbit coupling.", "The remaining notes are on the crystal's structure and ground state.", "r²SCAN puts the magnetic metals Cr, Fe and Co too low in energy beside many of their compounds, so one that has been made can seem unstable, most of all where that element is among its competing phases.", "r²SCAN can give a metal moments that are too large, or that the real one lacks, and can choose the wrong order."], "structure": {"cell": {"a": 4.504, "b": 4.633, "c": 17.727}, "sites": [["La", "1a", 0, 0, 0], ["La", "1b", 0, 0.5, 0.4984], ["La", "1c", 0.5, 0, 0.2067], ["La", "1d", 0.5, 0.5, 0.7074], ["Fe", "1a", 0, 0, 0.7918], ["Sn", "1a", 0, 0, 0.3559], ["Sn", "1a", 0, 0, 0.6467], ["Sn", "1b", 0, 0.5, 0.1595], ["Sn", "1b", 0, 0.5, 0.8605], ["Sn", "1c", 0.5, 0, 0.5387], ["Sn", "1c", 0.5, 0, 0.8624], ["Sn", "1d", 0.5, 0.5, 0.0512], ["Sn", "1d", 0.5, 0.5, 0.349]], "relaxed_in": "r²SCAN", "starting_structure": "a calculated one from the Alexandria database"}, "values": {"log_moment_slope_with_log_volume": 0.32, "hydrostatic_bulk_modulus_GPa": 54.0}, "ground_state": {"method": "r²SCAN", "program": "dft", "energy_above_hull_meV_per_atom": 39, "magnetic_order": "antiferromagnetic"}, "notes_on_the_results": {"notes": ["With 2% less and more volume (steps of 0.02 in ln V), and the shape and atoms relaxed, in the same magnetic order, the pressure changes by +1.13 and −1.03 GPa, which is a bulk modulus of 54.0 GPa. Each 1% of volume changes a by 0.22%, b by 0.25% and c by 0.53%.", "The integral of the spin density's size, which is 0.27 μB per atom, changes by −0.76% when squeezed and by +0.50% when stretched, so d ln m/d ln V is 0.32."]}, "run_times": {"this_property": ["r²SCAN relaxation in a fixed cell, 8 runs (26 atoms, 112 k-points, spin-polarised): from 2.7 min (3 steps) to 7.6 min (4 steps) on 16 vCPUs (Intel Xeon), summing to 43 min."]}}